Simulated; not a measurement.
{"fragment": "AlH(CH3)2", "formula": "AlC2H7", "covered_by": "I*, 9 in the cell, or 6.4 a nm²", "face": "Al₃Ti(110)", "about": "Part of a network of reactions for the thermal atomic layer deposition of Al3Ti on itself. The slab was cut from the crystal at rev-vdW-DF2's lattice (a = 3.833, c = 8.610 Å), and is 8.1 Å thick, with its lowest 57% of atoms held and Al outermost. In rev-vdW-DF2 it had the lowest surface energy of 23 endings of 9 low-index faces that aren't polar, each in its smallest cell, at chemical potentials midway between those of the film's equilibria with its two neighbouring solids. In rev-vdW-DF2's tests of this slab with Cl, CO and an adatom, a finer k-mesh than the energies' moved an energy of adsorption by up to 0.03 eV (1.9%), a wider cell (where the site was the same) by 0.007 eV (0.5%), and more held layers by 0.07 eV (4.5%), where the percentages are of those energies' mean size.", "method": "Plane-wave PAW DFT in our DFT code. rev-vdW-DF2 made the structures and vibrations, from starts that learned potentials proposed, and r²SCAN+rVV10, optB88-vdW and RPBE are single points on those structures. optB88-vdW is close kin to rev-vdW-DF2, so their agreement shows little. RPBE has no dispersion, so it binds large fragments too weakly, to the slab and to each other. A star marks what is adsorbed. Energies are electronic, with no zero-point energy unless they say so. PET-MAD ran with D3 dispersion. The slab is Al66Ti18, with its lowest 48 atoms held, in a cell of 1.40 nm² by 27.5 Å, with a dipole correction. Its k-mesh is 2×2 shifted for structures and 3×3 shifted for energies, which are extrapolated from a Gaussian smearing of 0.2 eV. Each energy had a search for lower electronic states. rev-vdW-DF2's also tested for a magnet, and the other methods have spin only where it found one. In a bond or a structure the slab's atoms are marked (s) and the layer's (l), and z is from the slab's highest atom under the layer alone. Atoms count as bonded within 1.22 times the sum of their covalent radii plus 0.1 Å, and hollows of different stacking aren't told apart. Wavenumbers are with the slab held still, so by the reduced mass the stretch of a bond to one of its atoms is too low, by up to about half where that atom is much the lighter. The layer is held still too, so the stretch of a heavy atom's bond to one of its light atoms can be several times too low. The layer's copies are spectators, and whatever the equation names is added to them. Every structure has that same count, which stay whole on the slab but are arranged anew, and its energy is taken against the layer alone, as its own search arranged it, which needn't be the lowest way. What is added can squeeze the spectators into the rest of a small cell, which can cost more than on a wide face at this coverage. Only a metal atom that is added, bare or in a complex, may bond to spectators, and not if one of its ligands is their like. Any other bond to one counts as another species, and so as another step. Whether such a layer would form, or last at a process's temperature, isn't tested here.", "the_layer_alone_in_rev-vdW-DF2": {"copies_by_their_bonds": {"I to 1 Al": 3, "I to 1 Al and 1 Ti": 2, "I to 2 Al and 1 Ti": 2, "I to 2 Al": 2}}, "known_errors": ["Against 9 binding energies of H, O and small molecules on Ru, Rh and Ir, derived from measurements, the mean absolute error was 0.33 eV (29% of the mean size) in rev-vdW-DF2, 0.49 (43%) in r²SCAN+rVV10, 0.33 (29%) in optB88-vdW and 0.29 (25%) in RPBE. In rev-vdW-DF2, all of them were too strong. RPBE's error is mostly that of NH₃ and two alkanes, which it binds too weakly or not at all. In rev-vdW-DF2, 7 differences between them of over 0.2 eV (0.61 on average) were 25% off, and 100% had the right sign. So rev-vdW-DF2 missed our pass mark (0.2 eV and 25%, with differences under 50% off and 85% right in sign). Trends between faces are barely tested. No measured case had a halogen, a precursor or a large ligand, or was on Mo or a compound.", "In all 26 whole reactions that were checked against tabulated enthalpies (of metal halides, carbonyls and RuO₄), all four methods put the way from the gaseous precursor to the film too far uphill, by a mean 1.6 to 1.9 eV a molecule (47% to 57% of the mean size). Their spread doesn't show this error, and how it's shared among the steps is unknown.", "That check is of clean faces. Among spectators only two values were checked, water's binding among O on Ru and CO's barrier to burning among O on Rh (with 0.44 of a layer, against the measured 0.5), and the mean absolute error was 0.18 eV (20% of the mean size) in rev-vdW-DF2, 0.33 (37%) in r²SCAN+rVV10, 0.18 (21%) in optB88-vdW and 0.27 (30%) in RPBE. These are too few for a pass.", "A lower arrangement may exist. A fragment that is no step's reactant has seldom had such a start.", "Of 161 random states and tops on covered faces, a search twice as long from another seed found one lower by over 0.1 eV for 29 (18%), by 1.12 eV at most, and only a higher one for 25. It found one for 1 of the 2 that had none.", "In 14 random cases with no spin in the narrower cells, VASP's r²SCAN+rVV10 gave the saddles' heights over their two ends within 0.008 eV of this program's on average (1.0% of their mean size), and 0.04 eV at worst."], "search": "The learned potential PET-MAD relaxed 56 starts, and then 48 changes to the lowest. The starts brought the free molecule down onto the layer or into a hole in it, or took its poses from the clean face, so a lower form may lie behind a barrier. Some were set aside, as a spectator rose out of contact with the slab (3 starts); one of the slab's atoms left its site (2 starts); it broke up (2 starts). Another learned potential relaxed the lowest again. DFT relaxed 6 of the proposed structures.", "reaction": "AlH(CH3)2(g) → AlH(CH3)2*", "its_energy_eV": {"covered": {"rev-vdW-DF2": -0.97, "r²SCAN+rVV10": -1.06, "optB88-vdW": -1.05, "RPBE": 0.05, "range": "1.11 eV, 142% of their mean size (0.09 eV without RPBE)", "signs": "differ, but only by RPBE's"}, "clean": {"rev-vdW-DF2": -1.48, "r²SCAN+rVV10": -1.7, "optB88-vdW": -1.43, "RPBE": -0.81}}, "rise_from_the_clean_face_eV": {"rev-vdW-DF2": 0.52, "r²SCAN+rVV10": 0.65, "optB88-vdW": 0.39, "RPBE": 0.86, "range": "0.47 eV, 78% of their mean size (0.26 eV without RPBE)", "signs": "agree"}, "entrance": "PET-MAD pressed the molecule through the layer onto the slab and lifted it off in several ways, and DFT relaxed only the highest point of the lowest one or two, with the height of its centre held and springs that keep its bonds from stretching far, which can raise it. A point whose layer then moved by over 0.8 Å is passed over, so the easiest way in may be lower. It lay 5.4 Å from the slab, and at -0.20 eV against the free molecule in rev-vdW-DF2. So no clear barrier over the gas was seen, but the potential may hide one further in.", "in_rev-vdW-DF2": {"bonded": "H to 1 Al; Al to a spectator's I", "bonded_on_the_clean_face": "Al to 2 Al and 1 Ti; C to 1 Al; H to 1 Al", "bonds_to_the_slab_Å": {"H10–Al(s)": [1.76]}, "own_bonds_Å": {"Al1–C2": 1.96, "Al1–C6": 1.96, "Al1–H10": 1.74}, "bader_charge_e": -0.07, "bader_charges_e": {"Al1": 2.2, "C2": -0.71, "C6": -0.72}, "work_function_eV": {"the_layer_alone": 4.92, "with_it": 4.86}, "wavenumbers_cm-1": "73 80 94 129 139 151 164 187 202 509 559 609 627 650 692 700 706 1166 1176 1391 1395 1398 1401 1614 2926 2933 3003 3004 3015 3039", "to_the_nearest_spectators_Å": ["Al1–I(l) 2.77", "H3–I(l) 2.93", "H3–I(l) 3.16"], "structure_Å": "Al1 0.00 0.00 3.33; C2 -0.48 -1.86 3.76; H3 -1.00 -2.35 2.93; H4 -1.19 -1.81 4.60; H5 0.37 -2.48 4.06; C6 0.85 1.23 4.61; H7 0.16 2.02 4.95; H8 1.17 0.65 5.48; H9 1.73 1.73 4.18; H10 0.44 0.38 1.70; Al(s) 0.26 0.64 -0.03; I(l) -2.59 0.75 2.72; I(l) -0.57 -4.96 1.67; I(l) -3.90 -2.73 1.76"}, "notes": ["AlH(CH3)2* is bound differently on the clean face (Al to 2 Al and 1 Ti; C to 1 Al; H to 1 Al), so the two faces' values are of unlike states."], "doubts": ["Some of these results are doubtful; see the notes after them."], "notes_on_the_results": {"doubts": ["AlH(CH3)2*, with the layer, moves an atom of the slab by about 1.67 Å, so it doesn't simply lie on the face as that was cut.", "In rev-vdW-DF2 2 of 6 starts of AlH(CH3)2* didn't stay as they were. The lowest of those moved an atom of the surface by 1.8 Å, 0.05 eV below the given state, which may be short-lived.", "In rev-vdW-DF2 2 of 6 starts of AlH(CH3)2* on the clean face didn't stay as they were. The lowest of those became AlH(CH3)* + CH3*, 0.03 eV below the given state, which may be short-lived."]}, "run_times": ["a search for a fragment's layers with the learned potential PET-MAD (102 atoms): 2,331 s on 16 vCPUs (AMD EPYC).", "anneals by molecular dynamics, and relaxations with a learned potential, and not DFT (93 atoms): 126 s on one shared H100.", "relaxations with a learned potential, and not DFT, 2 runs (93 to 103 atoms): 3 to 4 s each on one shared H100.", "rev-vdW-DF2 relaxation of a slab in our DFT code, 11 runs (93 to 103 atoms): 80 to 435 s each on 16 vCPUs (AMD EPYC, Intel Xeon).", "rev-vdW-DF2 single point on a slab in our DFT code, with a search for lower electronic states, 9 runs (93 to 103 atoms): 29 to 720 s each on 16 vCPUs (AMD EPYC, Intel Xeon).", "a search for a fragment's poses with the learned potential PET-MAD (94 atoms): 1,845 s on 16 vCPUs (Intel Xeon).", "a search for a fragment's poses among spectators with the learned potential PET-MAD (103 atoms): 864 s on 16 vCPUs (AMD EPYC).", "r²SCAN+rVV10 single point on a slab in our DFT code, with a search for lower electronic states, 5 runs (93 to 103 atoms): 134 to 380 s each on 16 vCPUs (AMD EPYC, Intel Xeon).", "optB88-vdW single point on a slab in our DFT code, with a search for lower electronic states, 5 runs (93 to 103 atoms): 44 to 157 s each on 16 vCPUs (AMD EPYC, Intel Xeon).", "RPBE single point on a slab in our DFT code, with a search for lower electronic states, 5 runs (93 to 103 atoms): 44 to 75 s each on 16 vCPUs (AMD EPYC, Intel Xeon).", "rev-vdW-DF2 force constants of an adsorbate by finite differences in our DFT code, 2 runs (103 atoms): 643 to 743 s each on 16 vCPUs (Intel Xeon).", "rev-vdW-DF2 relaxation with a molecule's height held in our DFT code, with the learned potential PET-MAD choosing the steps, 2 runs (103 atoms): 162 to 400 s each on 16 vCPUs (AMD EPYC, Intel Xeon)."]}